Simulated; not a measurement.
{"formula": "Ir2TaSi", "space_group": "Cmcm", "property": "orbital make-up of the electronic states", "method": {"name": "r²SCAN, with Löwdin's projections of the states", "program": "our DFT code", "known_error": "In our tests on 61 crystals, our DFT code and VASP agreed within 0.05 eV on a centre and 1 point on a share nine times in ten, but another choice of orbitals often changes a share by 10 to 60% of itself, and typically moves a centre by 0.1 eV, or by 0.3 for an early metal's d and 0.7 for a metal's p."}, "notes": ["Our DFT code projects the states on free atoms' orbitals, made orthogonal by Löwdin's method, and our own script averages over energy, so counts and shares are approximate.", "A shell's centre is the mean energy of the middle 80% of its filled states, over all its element's atoms, and its marks are the means around their 10% and 90% points. Its count includes its share of the bonds, so a formally empty shell has one too.", "Energies are from the Fermi level, and states are counted down to −12 eV, or −17 for Ta 5d and Si 3p. A shell may have gaps between its marks, so its centre is a mean and needn't be a level. Weight in a distant band can pull a mark far out, and the centre too.", "Densities of states are of both spins, and are converged to about 5%, except beside narrow peaks and in dips. Those at the Fermi level are averaged over about 0.1 eV, so beside a steep edge they take in its tail.", "The rest of the states lies in shells that aren't named, such as most elements' outer s, or in no orbital, as between the atoms. Most metals' empty p shells aren't projected on, so their neighbours' counts and shares take in part of that weight.", "These states are calculated without spin–orbit coupling, which would split Ir 5d and Ta 5d."], "values": {"filled_shells": {"Ir 5d": {"electrons_per_atom": 8.0, "centre_eV": -3.83, "lower_mark_eV": -6.5, "upper_mark_eV": -1.2}, "Ta 5d": {"electrons_per_atom": 3.9, "centre_eV": -3.36, "lower_mark_eV": -7.0, "upper_mark_eV": -1.0}, "Si 3p": {"electrons_per_atom": 2.9, "centre_eV": -5.48, "lower_mark_eV": -7.9, "upper_mark_eV": -1.8}}, "states_at_the_fermi_level_per_eV_per_atom": 0.35, "mean_states_per_eV_per_atom_in_ranges_from_the_fermi_level": {"−1.5 to 0 eV": 0.57, "−0.3 to 0 eV": 0.45, "0 to 0.3 eV": 0.29, "0 to 1.5 eV": 0.52}, "shares_at_the_fermi_level_percent": {"Ir 5d": 61, "Ta 5d": 20, "Si 3p": 10, "the rest": 8}, "states_at_the_fermi_level_per_eV_per_atom_of_its_element": {"Ir 5d": 0.43, "Ta 5d": 0.28, "Si 3p": 0.14}}, "structure": {"cell": {"a": 3.696, "b": 9.38, "c": 6.786}, "sites": [["Ir", "8f", 0, 0.1376, 0.0433], ["Ta", "4c", 0, 0.4428, 0.25], ["Si", "4c", 0, 0.7244, 0.25]], "relaxed_in": "r²SCAN", "starting_structure": "a calculated one from the Alexandria database"}, "ground_state": {"method": "r²SCAN", "program": "our DFT code", "energy_above_hull_meV_per_atom": 69, "magnetic_order": "none"}, "notes_on_the_results": {"notes": ["Within 1.5 eV of the Fermi level the density of states, per eV and atom and averaged over about 0.1 eV, is highest (0.94) at the lower end of that range. Within 1.5 eV of the Fermi level it is lowest (0.28) at +0.20 eV."]}, "run_times": {"this_property": ["Our DFT code, r²SCAN single point with density of states (8 atoms, 600 k-points, 3,610-point k-mesh for the density of states): 25 s on 16 vCPUs (AMD EPYC)."]}}